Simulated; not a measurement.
{"formula": "Mn5Pd6Au", "space_group": "Immm", "property": "magnetic ground state among collinear orders", "method": {"name": "r²SCAN", "program": "dft", "known_error": "On metals of V to Ni other than oxides and halides in our tests, it told rightly whether a magnet has a net moment or is an antiferromagnet in 82 of 96, made strong magnets' net moments 14% too large on average, and gave moments to 13 of 22 that have no magnetic order. Its competing phases and elements may have used any of our builds. Put on one zero, their energies agreed within 0.13 meV per atom in nine of ten, but about one magnetic run in fifty ended in another state."}, "notes": ["The moments are spins alone, and a site's is that within a sphere whose radius is about 0.4 of its atom's shortest bond.", "A label such as Mn1 counts that element's sites, in the structure's order.", "The values with spin–orbit coupling rest on a further run, with no atom moved and the spins started along c. All the others leave it out.", "Plain r²SCAN's moments in the antiferromagnetic metals that we tested were about right where the measured ones are large, but 1 to 2 μB too high where those are about 2 μB or less. Plain r²SCAN also gives moments, small or large, to many metals that have no magnetic order.", "r²SCAN's large moments on Mn made several metals' volumes over 5% too large in our tests."], "caution": "Some of these results are doubtful; see the notes after them.", "structure": {"cell": {"a": 4.036, "b": 7.369, "c": 12.102}, "sites": [["Mn", "2a", 0, 0, 0], ["Mn", "4i", 0, 0, 0.3375], ["Mn", "4j", 0.5, 0, 0.1697], ["Pd", "4h", 0, 0.2653, 0.5], ["Pd", "8l", 0, 0.2416, 0.1692], ["Au", "2d", 0.5, 0, 0.5]], "relaxed_in": "r²SCAN", "starting_structure": "a calculated one from the Alexandria database"}, "values": {"magnetic_order": "antiferromagnetic", "kind_of_order_is_decided_in_this_method": true, "net_moment_μB_per_formula_unit": 0.0, "site_moments_μB": {"Mn1": [4.09, -4.09], "Mn2": [4.18, -4.18], "Mn3": [4.13, -4.13], "Pd1": [0.06, -0.06], "Pd2": [0.03, -0.03], "Au": [0.11, -0.11]}, "with_spin_orbit": {"sizes_of_spin_moments_μB": {"Mn": 4.14}}, "without_it_on_the_same_k_points": {"sizes_of_spin_moments_μB": {"Mn": 4.14}}, "list_of_orders": [{"order": "the ground state's order (spins opposed in all of the Mn2–Mn3 pairs at 2.86 Å, all of the Mn1–Mn3 pairs at 2.88 Å and none of the Mn2–Mn3 pairs at 3.69 Å)", "energy_meV_per_magnetic_atom": -195}, {"order": "spins opposed in all of the Mn2–Mn3 pairs at 2.86 Å, half of the Mn1–Mn3 pairs at 2.88 Å and none of the Mn2–Mn3 pairs at 3.69 Å", "energy_meV_per_magnetic_atom": -103}, {"order": "spins opposed in all of the Mn2–Mn3 pairs at 2.86 Å, all of the Mn1–Mn3 pairs at 2.88 Å and all of the Mn2–Mn3 pairs at 3.69 Å", "energy_meV_per_magnetic_atom": -92}, {"order": "parallel spins", "energy_meV_per_magnetic_atom": 0}]}, "ground_state": {"method": "r²SCAN", "program": "dft", "energy_above_hull_meV_per_atom": 0}, "notes_on_the_results": {"notes": ["By their coarse meshes of k-points, the list's energies can be several meV off.", "Spins are opposed in all of the Mn2–Mn3 pairs at 2.86 Å and in all of the Mn1–Mn3 pairs at 2.88 Å. The spins form alternating (100) layers, 2.0 Å apart.", "This is the lowest state found from 33 collinear starts. The list's distances and energies, per Mn, are from rougher runs with fewer k-points, on one structure close to the final one. With the two compared states relaxed and with the full k-points, this state lies 155 meV per Mn below parallel spins. The list leaves out further states, from −87 up."]}}